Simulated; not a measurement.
{"formula": "Ba2AgZn3Sb4", "space_group": "P-4m2", "property": "Mössbauer parameters", "of": {"nucleus": "121Sb"}, "method": {"name": "r²SCAN+rVV10", "program": "dft", "known_error": "In our tests its isomer shifts missed 16 measured ones by 0.5 mm/s on average, and its quadrupole couplings missed 83 measured ones of various elements, three of them Sb's, by 10% in the median."}, "notes": ["The parameters are for atoms at rest. Velocities are for the γ ray of 37.13 keV. The coupling is eQVzz, for the ground level's tabulated quadrupole moment Q of −543 mb (Stone, IAEA, INDC(NDS)-0833, 2021). A site's number counts its element's sites in the structure's order.", "The isomer shift is against InSb, from the density at the nucleus by a straight line that is fitted to the measured shifts of 16 sites. In our tests that line put InSb itself at +0.47 mm/s, and not at zero. How well it ranks similar crystals hasn't been tested.", "Spin–orbit coupling is left out, which can move the gradients at and beside Sb. In our tests it moved some heavy elements' by next to nothing, and Bi's in Bi₂Se₃ by over half.", "Where the asymmetry is near 1, the signs and Vzz's axis say little."], "caution": "Some of these results are doubtful; see the notes after them.", "values": {"sites": {"Sb1": {"isomer_shift_mm_per_s": -1.17, "quadrupole_coupling_mm_per_s": 10.32, "Vzz_1e21_V_per_m2": -23.5, "asymmetry": 0, "Vzz_axis": "along c"}, "Sb2": {"isomer_shift_mm_per_s": -1.16, "quadrupole_coupling_mm_per_s": 10.78, "Vzz_1e21_V_per_m2": -24.6, "asymmetry": 0, "Vzz_axis": "along c"}, "Sb3": {"isomer_shift_mm_per_s": 1.09, "quadrupole_coupling_mm_per_s": 3.66, "Vzz_1e21_V_per_m2": 8.35, "asymmetry": 0.98}}, "mean_isomer_shift_mm_per_s": -0.04}, "structure": {"cell": {"a": 5.023, "c": 10.391}, "sites": [["Ba", "2g", 0, 0.5, 0.2452], ["Ag", "1a", 0, 0, 0], ["Zn", "1b", 0.5, 0.5, 0], ["Zn", "2g", 0, 0.5, 0.6146], ["Sb", "1c", 0.5, 0.5, 0.5], ["Sb", "1d", 0, 0, 0.5], ["Sb", "2g", 0, 0.5, 0.8696]], "relaxed_in": "r²SCAN+rVV10", "starting_structure": "a calculated one from the Alexandria database"}, "ground_state": {"method": "r²SCAN+rVV10", "program": "dft", "energy_above_hull_meV_per_atom": 62, "magnetic_order": "none"}, "notes_on_the_results": {"notes": ["At Sb3 the asymmetry is so near 1 that the quadrupole coupling and Vzz have no sign.", "By Löwdin's projections, Sb1's valence shell holds 1.75 s and 3.92 p electrons, of which the p orbital along the axis of Vzz holds 1.45 electrons, and the two across it 1.23 each on average; Sb2's valence shell holds 1.75 s and 3.92 p electrons, of which the p orbital along the axis of Vzz holds 1.45 electrons, and the two across it 1.23 each on average; Sb3's valence shell holds 1.66 s and 4.19 p electrons, of which the p orbital along the axis of Vzz holds 1.37 electrons, and the two across it 1.41 each on average. These counts move charge from anions to cations, so they compare only between sites with like neighbours, and to about 0.03 electron. In our tests such counts followed large changes of a gradient, but not always those of about 10%. In a few test crystals an s electron was worth about −19 mm/s of shift, and a p electron +1."]}, "run_times": {"this_property": ["r²SCAN+rVV10 single point with electric field gradients, 2 runs (10 atoms): 21 s (726 k-points) and 31 s (1,536 k-points) on 16 vCPUs (AMD EPYC).", "r²SCAN+rVV10 single point (10 atoms, 384 k-points): 59 s on 4 vCPUs (AMD EPYC).", "Together these used 18 vCPU-minutes."]}}